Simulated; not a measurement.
{"formula": "Ag2CuIn", "space_group": "I-4m2", "property": "orbital make-up of the electronic states", "method": {"name": "r²SCAN, with Löwdin's projections of the states", "program": "our DFT code", "known_error": "In our tests on 61 crystals, our DFT code and VASP agreed within 0.05 eV on a centre and 1 point on a share nine times in ten, but another choice of orbitals often changes a share by 10 to 60% of itself, and typically moves a centre by 0.1 eV, or by 0.3 for an early metal's d and 0.7 for a metal's p."}, "notes": ["Our DFT code projects the states on free atoms' orbitals, made orthogonal by Löwdin's method, and our own script averages over energy, so counts and shares are approximate.", "A shell's centre is the mean energy of the middle 80% of its filled states, over all its element's atoms, and its marks are the means around their 10% and 90% points. Its count includes its share of the bonds, so a formally empty shell has one too.", "Energies are from the Fermi level, and states are counted down to −12 eV, or −17 for In 5s and In 5p. A shell may have gaps between its marks, so its centre is a mean and needn't be a level. Weight in a distant band can pull a mark far out, and the centre too.", "Densities of states are of both spins, and are converged to about 5%, except beside narrow peaks and in dips. Those at the Fermi level are averaged over about 0.1 eV, so beside a steep edge they take in its tail.", "The rest of the states lies in shells that aren't named, such as most elements' outer s, or in no orbital, as between the atoms. Most metals' empty p shells aren't projected on, so their neighbours' counts and shares take in part of that weight.", "These states are calculated without spin–orbit coupling, which would split In 5p."], "structure": {"cell": {"a": 4.154, "c": 7.827}, "sites": [["Ag", "2a", 0, 0, 0], ["Ag", "2c", 0, 0.5, 0.25], ["Cu", "2b", 0, 0, 0.5], ["In", "2d", 0, 0.5, 0.75]], "relaxed_in": "r²SCAN", "starting_structure": "a calculated one from the Alexandria database"}, "values": {"filled_shells": {"Ag 4d": {"electrons_per_atom": 9.8, "centre_eV": -5.3, "lower_mark_eV": -6.3, "upper_mark_eV": -3.9}, "Cu 3d": {"electrons_per_atom": 9.8, "centre_eV": -2.85, "lower_mark_eV": -3.8, "upper_mark_eV": -2.3}, "In 5s": {"electrons_per_atom": 1.4, "centre_eV": -6.18, "lower_mark_eV": -8.6, "upper_mark_eV": -1.3}, "In 5p": {"electrons_per_atom": 2.7, "centre_eV": -3.4, "lower_mark_eV": -6.6, "upper_mark_eV": -0.5}}, "states_at_the_fermi_level_per_eV_per_atom": 0.27, "mean_states_per_eV_per_atom_in_ranges_from_the_fermi_level": {"−1.5 to 0 eV": 0.31, "−0.3 to 0 eV": 0.28, "0 to 0.3 eV": 0.27, "0 to 1.5 eV": 0.24}, "shares_at_the_fermi_level_percent": {"In 5p": 46, "In 5s": 9, "Ag 4d": 9, "Cu 3d": 8, "the rest": 29}, "states_at_the_fermi_level_per_eV_per_atom_of_its_element": {"Ag 4d": 0.047, "Cu 3d": 0.08, "In 5s": 0.097, "In 5p": 0.48}}, "ground_state": {"method": "r²SCAN", "program": "our DFT code", "energy_above_hull_meV_per_atom": 73, "magnetic_order": "none"}, "notes_on_the_results": {"notes": ["Within 1.5 eV of the Fermi level the density of states, per eV and atom and averaged over about 0.1 eV, is highest (0.36) at the lower end of that range. Within 1.5 eV of the Fermi level it is lowest (0.19) at +0.95 eV.", "The remaining notes are on the crystal's structure and ground state.", "The crystal's relaxation began in space group Imm2 with 4 atoms in the primitive cell, and ended within 0.03 Å of the higher symmetry of space group I-4m2."]}, "run_times": {"this_property": ["Our DFT code, r²SCAN single point with density of states (4 atoms, 10×10×10 k-mesh, 18×18×18 k-mesh for the density of states): 44 s on 4 vCPUs (Intel Xeon)."]}}